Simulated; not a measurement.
{"formula": "BeZnGe2As4", "space_group": "I-42m", "property": "point defect", "of": {"defect": "O on As's site"}, "method": {"name": "HSE06 supercell at one k-point, with the atoms held where r²SCAN left them after a search in PBEsol, and corrected for its size", "program": "VASP 6.6.1, with our DFT code for the band gap and the permittivities, our DFT code for the step to the valence-band top, and pydefect 0.10.1 for the correction", "known_error": "Twenty donors' levels were 0.13 eV from measured ones on average, but the eight deeper than 0.1 eV were 0.3 off and the worst 1.2; those tests had no host whose gap r²SCAN closes. Any check of this hybrid's levels against measurement, here or in the notes, used r²SCAN's step from the supercell's highest filled level to the valence-band top. None was repeated with the hybrid's own step, which is used here. That step is calculated in our DFT code, and is taken to be the same in VASP."}, "notes": ["Charges from +1 to −1 were calculated, in a supercell of 48 atoms whose images lie 10.3 Å apart. There, at one mean-value k-point, away from Γ, VASP relaxed 13 defect structures with PBEsol, and then, with r²SCAN, the best at each charge that the defect held. A relaxation stops, often at its first step in the second functional, once it is predicted to gain under 4 meV more in the first or 8 meV in the second, and that gain is counted. One that runs out of steps may have up to 50 meV left. The size correction (after Kumagai and Oba) uses a static permittivity of 12.9 to 13.2 by axis, from our DFT code's perturbation theory with r²SCAN. That functional gives this crystal a direct gap of only 0.35 eV, so the permittivity is a rough one, from a coarse k-mesh that avoids the points of high symmetry.", "Only the nearest neighbours are listed, so longer bonds may be left out."], "caution": "Some of these results are doubtful; see the notes after them.", "structure": {"cell": {"a": 5.536, "c": 10.987}, "sites": [["Be", "2a", 0, 0, 0], ["Zn", "2b", 0, 0, 0.5], ["Ge", "4d", 0, 0.5, 0.25], ["As", "8i", 0.2367, 0.2367, 0.1157]], "relaxed_in": "r²SCAN", "starting_structure": "a calculated one from the Alexandria database"}, "values": {"host_band_gap_eV": 0.46, "stable_charges": [0, -1], "further_charges_may_be_stable": true, "transition_levels": [{"charges": "0/-1", "above_valence_band_eV": null, "below_conduction_band_eV": null}]}, "ground_state": {"method": "r²SCAN", "program": "our DFT code", "energy_above_hull_meV_per_atom": 15, "magnetic_order": "none"}, "notes_on_the_results": {"notes": ["VASP then ran HSE06 on three of the defect's structures and on the perfect cell, with the atoms held. Those are the states that were stable in r²SCAN or might become so, and the hybrid hasn't tested any other charge. The valence-band top is the perfect cell's highest level, moved by HSE06's own step from its k-point to the true top, and the gap of 0.5 eV is HSE06's by our DFT code. The step from the perfect cell's highest filled level to the valence-band top is 0.26 eV, by two HSE06 runs in our DFT code on r²SCAN's structures: the perfect supercell at its one k-point, and the crystal's own cell on a k-mesh. Having only one k-point shifts that level, usually downwards through the exact exchange, and counting the step from it cancels that error.", "A carrier is widely spread in the hybrid. In so small a cell its exchange with itself and the size correction then make its level too deep, so that isn't settled. In our tests such acceptors came out 0.15 to 0.35 eV deeper than measured.", "A charge of +1 isn't counted, since its last carriers are probably the band's own, which only so small a cell holds near the defect.", "As the Fermi level rises through the gap, the defect's charge seems to go from +1 to 0, then −1. (+1/0) isn't settled, and came out 0.14 eV above the valence-band top and 0.32 eV below the conduction-band bottom. (0/−1) isn't settled, and came out 0.39 eV above the valence-band top and 0.08 eV below the conduction-band bottom.", "Counting from the valence-band top, the study from r²SCAN's energies, in the same gap, has (0/−1) at 0.21 eV.", "At a charge of +1, it has 1 Be at 1.60 Å, 1 Ge at 1.90 Å and 1 Zn at 2.11 Å, where As had 1 Be at 2.25 Å, 1 Zn at 2.42 Å and 2 Ge at 2.45 Å (of which 1 Ge is now 3.17 Å away), and lies 0.7 Å off the site. At a charge of 0, with one unpaired electron and 30% of the atoms' spin on one Ge, it has 1 Be at 1.60 Å, 1 Ge at 1.89 Å and 1 Zn at 2.12 Å, where As had 1 Be at 2.25 Å, 1 Zn at 2.42 Å and 2 Ge at 2.45 Å (of which 1 Ge is now 3.04 Å away), and lies 0.8 Å off the site. At a charge of −1, it has 1 Be at 1.61 Å, 1 Ge at 1.89 Å and 1 Zn at 2.12 Å, where As had 1 Be at 2.25 Å, 1 Zn at 2.42 Å and 2 Ge at 2.45 Å (of which 1 Ge is now 2.97 Å away), and lies 0.8 Å off the site.", "At a charge of +1 and 0 a carrier has a wide orbital, which in so small a cell gains up to 0.13 eV too much by exchange with itself, so it may be bound that much less.", "The remaining notes are on the crystal's structure and ground state.", "In r²SCAN, a gap as narrow as this crystal's is often half the real one, or less."]}, "run_times": {"this_property": ["Our DFT code, r²SCAN single point, 2 runs (8 atoms): 6 s (75 k-points) and 9 s (245 k-points) on 4 vCPUs (AMD EPYC).", "Our DFT code, r²SCAN single point with band energies, 4 runs (8 atoms, 147 k-points): from 8 s (bands at 7 k-points) to 17 s (bands at 90 k-points) on 4 vCPUs (AMD EPYC), summing to 41 s.", "Our DFT code, HSE06 single point with band energies, 2 runs (8 atoms, 5×5×5 k-mesh, bands at 3 k-points): 78 to 80 s each on 16 vCPUs (AMD EPYC).", "Our DFT code, r²SCAN DFPT permittivity and Born charges with their ground state (8 atoms, 75 k-points): 11 min on 4 vCPUs (AMD EPYC).", "Our DFT code, r²SCAN DFPT Γ-point phonons with their ground state (8 atoms, 75 k-points): 7.8 min on 16 vCPUs (AMD EPYC).", "pydefect, finite-size charge corrections, 13 runs: 3 to 4 s each on 4 vCPUs (AMD EPYC), summing to 43 s.", "Our DFT code, HSE06 single point of the perfect supercell for the step to the valence-band top (48 atoms, 1 k-point): 23 s on 16 vCPUs (Intel Xeon).", "Our DFT code, HSE06 single point with band edges for the step to the valence-band top (8 atoms, 125 k-points): 10 s on 16 vCPUs (Intel Xeon).", "Its runs, timed or not, include those on the perfect crystal, and the semilocal search for the defect's structures."]}}